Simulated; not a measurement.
{"formula": "Ca2AgRuO6", "space_group": "R3", "property": "refractive index and optical absorption", "method": {"name": "r²SCAN by independent particles, moved to HSE06's gap, without excitons, local fields, phonons or spin–orbit coupling", "program": "dft", "known_error": "We have no test on magnets, and in our tests on 54 other crystals with direct gaps over 1.2 eV, it missed the refractive index measured below the gap by 3% on average."}, "notes": ["The onsets share the error of HSE06's gap. In our one test on a magnet of a 4d or 5d metal HSE06's gap was about 2 eV wider than the measured one, and in 44 magnetic insulators of 3d metals it missed by 0.7 eV on average.", "Coordinates of k are in the reciprocal axes of the conventional cell.", "The remaining notes are on the crystal's structure and ground state.", "r²SCAN can choose the wrong magnetic order, or give one to a crystal that really has none."], "caution": "Some of these results are doubtful; see the notes after them.", "values": {"refractive_index_at_long_wavelengths": 4.06, "electronic_permittivity": 16.5, "refractive_index_at_589_nm": 1.48, "refractive_index_at_589_nm_by_polarisation": {"across c": 1.64, "along c": 1.11}, "birefringence_at_long_wavelengths": 0.491, "birefringence_at_589_nm": 0.523, "abbe_number": null, "onset_of_direct_absorption_at_1_per_μm_eV": 1.11, "onset_above_band_gap_eV": 0.05, "onset_of_direct_absorption_at_10_per_μm_eV": 1.12, "direct_absorption_at_589_nm_per_μm": 32, "efficiency_of_an_ideal_solar_cell_0.5_μm_thick_by_direct_absorption_percent": 31.3}, "structure": {"cell": {"a": 5.604, "c": 13.826}, "sites": [["Ag", "3a", 0, 0, 0], ["Ca", "3a", 0, 0, 0.2308], ["Ca", "3a", 0, 0, 0.7328], ["Ru", "3a", 0, 0, 0.5077], ["O", "9b", 0.0356, 0.7497, 0.6], ["O", "9b", 0.0769, 0.3458, 0.1086]], "relaxed_in": "r²SCAN", "starting_structure": "a calculated one from the Alexandria database"}, "ground_state": {"method": "r²SCAN", "program": "dft", "energy_above_hull_meV_per_atom": 80, "magnetic_order": "ferrimagnetic"}, "notes_on_the_results": {"notes": ["Every transition is moved up by 0.82 eV, which makes the least direct gap 1.11 eV, as in HSE06. The band gap in HSE06 is 1.06 eV, and without phonons nothing is absorbed between the two.", "The transition across r²SCAN's least direct gap, at a point near k = (0.11, 0.33, 0.76), is weak: its Kane energy 2|p|²/m is 0.22 eV, as a mean over polarisations (0.15 across c and 0.37 along c). No transition at that point up to 3.0 eV higher has a mean Kane energy of 1 eV. But absorption is strong just above that gap, so the transition across the least direct gap doesn't describe the edge.", "Up to 8 eV, the mean ε₂, smoothed by 0.1 eV, has peaks of 34 at 1.3 eV, 11 at 2.8 eV, 6.4 at 3.7 eV and 4.0 at 6.8 eV.", "Light of 589 nm lies above the direct gap, so the index there is the real part of a complex one, which we haven't tested and which can change fast with the wavelength. The mean index rises by 0.8509 from 656 to 486 nm, for an Abbe number of 0.6, which doesn't count, since the crystal absorbs at or near those wavelengths.", "Sunlight (AM1.5G) offers 45.1 mA/cm² above the band gap of 1.06 eV, of which a film 500 nm thick on a mirror, with no reflection at its front, absorbs 44.0. With only the radiative loss of a perfect absorber with that gap, a film's efficiency would be 31.3%. That is as uncertain as the absorption near the edge.", "The shift exceeds the gap that it corrects, so the strength of the absorption near the edge is uncertain. Where that absorption is strong, the index is uncertain too, even at long wavelengths. In a magnet one shift for all transitions is crude, and those within an ion's own shell, which colour many such crystals, are missing.", "HSE06 can hold up moments and open a false gap in a compound of a 4d or 5d metal that is really a metal, as many ruthenates and molybdates are.", "The remaining notes are on the crystal's structure and ground state.", "Without a U, the gap in r²SCAN of a compound with moments on an open d shell can be several times too narrow.", "The ground state leaves out spin–orbit coupling, which is strong on Ru, and can change or remove the moments, and with them the order and any gap."]}, "run_times": {"this_property": ["HSE06 single point with band energies (10 atoms, 4×4×4 k-mesh, bands at 4 k-points, spin-polarised): 45 s on 16 vCPUs (AMD EPYC).", "r²SCAN single point with independent-particle optics (10 atoms, 7×7×7 k-mesh, 90 bands, k·p interpolation between the k-points, spin-polarised): 30 s on 16 vCPUs (AMD EPYC).", "r²SCAN single point with independent-particle optics (10 atoms, 7×7×7 k-mesh, 1 k-point for the optics, 28 empty bands, spin-polarised): 31 s on 16 vCPUs (AMD EPYC).", "Together these used 28 vCPU-minutes."]}}